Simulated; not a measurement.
{"formula": "V2Ni9Ge", "space_group": "P4/mmm", "property": "plasma frequency and Fermi velocity", "method": {"name": "r²SCAN", "program": "The DFT code and BoltzTraP2 26.3.1", "known_error": "In our tests on 28 metals, its plasma frequencies missed the measured ones by 13% in the median and were mostly too high, most of all in the magnets Fe and FeSn, at 1.7 and 2.6 times the measured."}, "notes": ["BoltzTraP2 interpolated the bands from 1380 irreducible k-points. The sums over the Fermi surface are at 300 K, without spin–orbit coupling. The plasma frequency is Drude's, unscreened. All electrons are taken to have one mean free path λ, which isn't calculated. Correlations that make electrons heavier are left out.", "These are the figures of the magnetic order that is given, and can change much with that order.", "The remaining notes are on the crystal's structure and ground state.", "r²SCAN can give a metal moments that are too large, or that the real one lacks, and can choose the wrong order."], "caution": "The crystal's structure or ground state is in some doubt; see the notes after the results.", "values": {"plasma_frequency_eV": 1.99, "rms_fermi_velocity_1e5_m_per_s": 1.44, "resistivity_times_mean_free_path_1e-16_ohm_m2": 19.5, "lowest_plasma_frequency_eV": 1.65, "highest_plasma_frequency_eV": 2.14, "resistivity_times_mean_free_path_along_best_axis_1e-16_ohm_m2": 17.2, "resistivity_times_mean_free_path_along_worst_axis_1e-16_ohm_m2": 26.7}, "structure": {"cell": {"a": 3.524, "c": 10.594}, "sites": [["V", "2g", 0, 0, 0.3321], ["Ni", "1c", 0.5, 0.5, 0], ["Ni", "2e", 0, 0.5, 0.5], ["Ni", "2h", 0.5, 0.5, 0.3344], ["Ni", "4i", 0, 0.5, 0.17], ["Ge", "1a", 0, 0, 0]], "relaxed_in": "r²SCAN", "starting_structure": "a calculated one from the Alexandria database"}, "ground_state": {"method": "r²SCAN", "program": "dft", "energy_above_hull_meV_per_atom": 30, "magnetic_order": "antiferromagnetic", "kind_of_order_is_decided_in_this_method": false}, "notes_on_the_results": {"notes": ["The plasma frequency is 2.14 eV in the ab plane and 1.65 along c, with a root mean square of 1.99. On their own k-mesh, these sums have 0.81 states per eV and atom at the Fermi level.", "The resistivity times λ is 17.2 × 10⁻¹⁶ Ω m² in the ab plane and 26.7 along c, with a harmonic mean of 19.5.", "The remaining notes are on the crystal's structure and ground state.", "The magnetic order is undecided, since the lowest states are too close to rank with confidence."]}, "run_times": {"this_property": ["r²SCAN single point with band energies, 21 runs (24 atoms, 400 k-points, spin-polarised): from 54 s (bands at 46 k-points) to 3.0 min (bands at 212 k-points) on 16 vCPUs, summing to 32 min.", "BoltzTraP2, band interpolation and Boltzmann transport, 5 runs (24 atoms): from 6 s (30 bands, 212 irreducible k-points) to 21 s (30 bands, 1,380 irreducible k-points) on 4 vCPUs (Intel Xeon), summing to 50 s.", "Together these used 8.5 vCPU-hours."]}}